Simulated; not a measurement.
{"formula": "GaHPo", "space_group": "Cm", "property": "electric field gradients and quadrupole couplings", "method": {"name": "r²SCAN+rVV10", "program": "dft", "known_error": "In our tests on 74 crystals, 83 quadrupole couplings of various elements lay typically 10% from the measured ones, and within 25% four times in five, though small ones can be far off."}, "notes": ["The gradients are for atoms at rest. Vzz is the tensor's principal value of largest size. A coupling is the size of eQVzz/h, for the isotope's tabulated quadrupole moment Q (Stone, IAEA, INDC(NDS)-0833, 2021). A site's number counts its element's sites in the structure's order.", "Spin–orbit coupling is left out, which can move the gradients at and beside Po. In our tests it moved some heavy elements' by next to nothing, and Bi's in Bi₂Se₃ by over half.", "We haven't compared a gradient at Po1 and Po2 with measurement, so the known error doesn't cover it.", "Our tests had no ²H.", "The remaining notes are on the crystal's structure and ground state.", "Nearly all the compounds of Po from which the hull is built are copies of like elements' compounds, so a missing competing phase is likelier than usual.", "Without spin–orbit coupling, the gap in r²SCAN+rVV10 of a compound of Pb, Bi or Po can be far wider than the real one, as it is in PbTe and Bi₂Te₃.", "With spin–orbit coupling a gap in r²SCAN+rVV10 is usually too narrow, so it needn't be nearer the real one than the gap without."], "values": {"sites": {"Ga1": {"Vzz_1e21_V_per_m2": -8.03, "asymmetry": 0.01, "Vzz_axis": "along c (towards a neighbouring Ga)", "isotope": "69Ga", "quadrupole_coupling_size_MHz": 33.2, "highest_NQR_line_MHz": 16.6}, "Ga2": {"Vzz_1e21_V_per_m2": -8.02, "asymmetry": 0.01, "Vzz_axis": "along c (towards a neighbouring Ga)", "isotope": "69Ga", "quadrupole_coupling_size_MHz": 33.2, "highest_NQR_line_MHz": 16.6}, "H1": {"Vzz_1e21_V_per_m2": 3.23, "asymmetry": 0.0, "isotope": "2H", "quadrupole_coupling_size_MHz": 0.223, "highest_NQR_line_MHz": 0.168}, "H2": {"Vzz_1e21_V_per_m2": 3.22, "asymmetry": 0.0, "isotope": "2H", "quadrupole_coupling_size_MHz": 0.223, "highest_NQR_line_MHz": 0.167}, "Po1": {"Vzz_1e21_V_per_m2": -29.7, "asymmetry": 0.0}, "Po2": {"Vzz_1e21_V_per_m2": -29.6, "asymmetry": 0.02}}}, "structure": {"cell": {"a": 7.255, "b": 4.188, "c": 10.815, "beta": 90.39}, "sites": [["Ga", "2a", 0, 0, 0], ["Ga", "2a", -0.0019, 0, 0.7757], ["H", "2a", 0.0329, 0, 0.4103], ["H", "2a", 0.9549, 0, 0.365], ["Po", "2a", 0.6636, 0, 0.6535], ["Po", "2a", 0.6679, 0, 0.1223]], "relaxed_in": "r²SCAN+rVV10", "starting_structure": "a guess, made by putting other elements into another crystal's structure, with its cell estimated from like compounds, by learned potentials and a fit to DFT's volumes"}, "ground_state": {"method": "r²SCAN+rVV10", "program": "dft", "energy_above_hull_meV_per_atom": 30, "magnetic_order": "none"}, "notes_on_the_results": {"notes": ["By Löwdin's projections, Ga1's p orbital along the axis of Vzz holds 0.77 electrons, and the two across it 0.58 each on average; Ga2's p orbital along the axis of Vzz holds 0.77 electrons, and the two across it 0.58 each on average. These counts move charge from anions to cations, so they compare only between sites with like neighbours, and to about 0.03 electron. In our tests an imbalance of under 0.2 electron followed the gradient poorly."]}, "run_times": {"this_property": ["r²SCAN+rVV10 single point with electric field gradients (6 atoms, 243 k-points): 40 s on 4 vCPUs (Intel Xeon).", "r²SCAN+rVV10 single point (6 atoms, 243 k-points): 40 s on 4 vCPUs (Intel Xeon).", "Together these used 5.3 vCPU-minutes."]}}